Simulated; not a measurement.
{"formula": "Sr2HgP2", "space_group": "Cmc2_1", "property": "electric field gradients and quadrupole couplings", "method": {"name": "r²SCAN+rVV10", "program": "dft", "known_error": "These runs use's own PAW data, which differ from the ground state's."}, "notes": ["The gradients are for atoms at rest. Vzz is the tensor's principal value of largest size. A coupling is the size of eQVzz/h, for the isotope's tabulated quadrupole moment Q (Stone, IAEA, INDC(NDS)-0833, 2021). A site's number counts its element's sites in the structure's order.", "Spin–orbit coupling is left out, which can move the gradients at and beside Hg. In our tests it moved some heavy elements' by next to nothing, and Bi's in Bi₂Se₃ by over half.", "We haven't compared a gradient at Hg with measurement, so the known error doesn't cover it.", "The remaining notes are on the crystal's structure and ground state.", "Without spin–orbit coupling, a narrow gap in r²SCAN+rVV10 of a compound of Sb, Te, Hg or Tl can be too wide as well as too narrow."], "caution": "Some of these results are doubtful; see the notes after them.", "values": {"sites": {"Sr1": {"Vzz_1e21_V_per_m2": 2.36, "asymmetry": 0.03, "isotope": "87Sr", "quadrupole_coupling_size_MHz": 17.4, "highest_NQR_line_MHz": 2.9}, "Sr2": {"Vzz_1e21_V_per_m2": 3.97, "asymmetry": 0.02, "isotope": "87Sr", "quadrupole_coupling_size_MHz": 29.3, "highest_NQR_line_MHz": 4.88}, "Hg": {"Vzz_1e21_V_per_m2": 17.2, "asymmetry": 0.75, "Vzz_axis": "at 79° to its shortest bond (to P)", "isotope": "201Hg", "quadrupole_coupling_size_MHz": 161, "highest_NQR_line_MHz": 87.4}, "P1": {"Vzz_1e21_V_per_m2": -7.33, "asymmetry": 0.56}, "P2": {"Vzz_1e21_V_per_m2": 7.27, "asymmetry": 0.89}}}, "structure": {"cell": {"a": 4.327, "b": 16.539, "c": 7.426}, "sites": [["Sr", "4a", 0, 0.0344, 0], ["Sr", "4a", 0, 0.2028, 0.3446], ["Hg", "4a", 0, 0.4013, 0.1553], ["P", "4a", 0, 0.1755, 0.751], ["P", "4a", 0, 0.4366, 0.7945]], "relaxed_in": "r²SCAN+rVV10", "starting_structure": "a calculated one from the Open Quantum Materials Database"}, "ground_state": {"method": "r²SCAN+rVV10", "program": "dft", "energy_above_hull_meV_per_atom": 0, "magnetic_order": "none"}, "notes_on_the_results": {"notes": ["Where the asymmetry is near 1, Vzz's sign and axis say little."]}, "run_times": {"this_property": ["r²SCAN+rVV10 single point with electric field gradients (10 atoms, 160 k-points): 44 s on 4 vCPUs (Intel Xeon)."]}}